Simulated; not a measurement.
{"formula": "YSnF7", "space_group": "P2_1/c", "property": "point defect", "of": {"defect": "Sb on Sn's site"}, "method": {"name": "HSE06 supercell at one k-point, with the atoms held where r²SCAN left them after a search in PBEsol, and corrected for its size", "program": "VASP 6.6.1, with our DFT code for the band gap and the permittivities, and pydefect 0.10.1 for the correction"}, "notes": ["Charges from +1 to −1 were calculated, in a supercell of 72 atoms whose images lie 10.5 Å apart. There, at one mean-value k-point, away from Γ, VASP relaxed eleven defect structures with PBEsol, and then, with r²SCAN, the best at each charge that the defect held. A relaxation stops, often at its first step in the second functional, once it is predicted to gain under 4 meV more in the first or 8 meV in the second, and that gain is counted. One that runs out of steps may have up to 50 meV left. The size correction (after Kumagai and Oba) uses a static permittivity of 5.8 to 6.6 by axis.", "VASP then ran HSE06 on three of the defect's structures and on the perfect cell, with the atoms held. Those are the states that were stable in r²SCAN or might become so, and the hybrid hasn't tested any other charge. The valence-band top is the perfect cell's highest level, moved by r²SCAN's step from its k-point to the true top, and the gap of 7.7 eV is HSE06's by our DFT code. These values leave out spin–orbit coupling, which hardly changes the ground state's gap.", "Only the nearest neighbours are listed, so longer bonds may be left out.", "The remaining notes are on the crystal's structure and ground state.", "The gap of a halide in r²SCAN is typically 25 to 35% too narrow, by our tests."], "caution": "Some of these results are doubtful; see the notes after them.", "structure": {"cell": {"a": 8.868, "b": 5.563, "c": 11.966, "beta": 117.62}, "sites": [["Y", "4e", 0.1866, 0.2416, 0.2654], ["Sn", "4e", 0.2719, 0.7433, 0.0431], ["F", "4e", 0.0226, 0.7415, 0.9462], ["F", "4e", 0.0327, 0.5864, 0.7332], ["F", "4e", 0.2558, 0.5448, 0.1741], ["F", "4e", 0.2723, 0.0252, 0.1426], ["F", "4e", 0.2782, 0.055, 0.4553], ["F", "4e", 0.2908, 0.5492, 0.4171], ["F", "4e", 0.479, 0.2268, 0.3605]], "relaxed_in": "r²SCAN", "starting_structure": "a calculated one from the Materials Project"}, "values": {"host_band_gap_eV": 7.67, "stable_charges": [1, -1], "transition_levels": [{"charges": "+1/-1", "above_valence_band_eV": 5.23, "below_conduction_band_eV": 2.44}]}, "ground_state": {"method": "r²SCAN", "program": "our DFT code", "energy_above_hull_meV_per_atom": 0, "magnetic_order": "none"}, "notes_on_the_results": {"notes": ["As the Fermi level rises through the gap, the defect's charge goes from +1 to −1. (+1/−1) lies 5.23 eV above the valence-band top and 2.44 eV below the conduction-band bottom. It takes more than one electron at once (negative U), and there the charge 0 lies 0.14 eV higher.", "Counting from the valence-band top, the study from r²SCAN's energies, in the same gap, has (+1/−1) at 5.20 eV.", "At a charge of +1, it has 6 F at 1.89 Å, where Sn had 6 F at 1.97 Å. At a charge of −1, it has 6 F at 2.13 to 2.20 Å, where Sn had 6 F at 1.97 Å.", "HSE06 often makes so wide a gap too narrow, by a few tenths of an eV or, in the widest, by over 2 eV, so levels may lie further from one edge or both than is given, and one just inside the true gap may be missed."], "on_the_method": {"known_error": "Twenty donors' levels were 0.13 eV from measured ones on average, but the eight deeper than 0.1 eV were 0.3 off and the worst 1.2."}}, "run_times": {"this_property": ["Our DFT code, r²SCAN single point (36 atoms, 24 k-points): 19 s on 4 vCPUs (Intel Xeon).", "Our DFT code, HSE06 single point (36 atoms, 12 k-points): 1.7 min on 16 vCPUs (Intel Xeon).", "Our DFT code, r²SCAN single point with band energies (36 atoms, 48 k-points, bands at 4 k-points): 18 s on 16 vCPUs (Intel Xeon).", "Our DFT code, r²SCAN DFPT Γ-point phonons, permittivity and Born charges with their ground state (36 atoms, 24 k-points, further k-points of its own for the field's response): 2.0 min on 16 vCPUs (AMD EPYC).", "pydefect, finite-size charge corrections, 12 runs: 2 to 3 s each on 4 vCPUs (AMD EPYC), summing to 29 s.", "Its runs, timed or not, include those on the perfect crystal, and the semilocal search for the defect's structures."]}}